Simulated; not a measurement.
{"formula": "CaSnO3", "space_group": "Pnma", "property": "relaxed structure and ground state", "method": {"name": "rev-vdW-DF2", "program": "VASP 6.6.1", "in_general": "The crystal is relaxed with density functional theory in VASP, a plane-wave PAW code, using rev-vdW-DF2, a nonlocal van der Waals functional, with spin. DFT starts from a learned potential's guess (PET-MAD or PET-OMat) where that lies near the starting structure, and from the starting structure too where the guess goes far. A few collinear magnetic orders are tried wherever a moment survives, and the relaxation keeps the starting symmetry unless such an order lowers it. All this is at 0 K, for perfectly ordered crystals, without zero-point energy, spin–orbit coupling or a Hubbard U. VASP gives the energies, forces and stresses, and our own optimiser moves the atoms and the cell, with the stress corrected for the finite cutoff."}, "structure": {"cell": {"a": 5.718, "b": 7.927, "c": 5.531}, "sites": [["Ca", "4c", 0.0558, 0.25, 0.4848], ["Sn", "4a", 0, 0, 0], ["O", "4c", 0.4568, 0.25, 0.6094], ["O", "8d", 0.1998, 0.5572, 0.6957]], "relaxed_in": "rev-vdW-DF2", "starting_structure": "a measured one from the Crystallography Open Database", "before_relaxation": {"space_group": "Pnma", "cell": {"a": 5.681, "b": 7.906, "c": 5.532}, "sites": [["Ca", "4c", 0.0509, 0.25, 0.4869], ["Sn", "4a", 0, 0, 0], ["O", "4c", 0.4615, 0.25, 0.5994], ["O", "8d", 0.2019, 0.5514, 0.6992]]}}, "values": {"volume_Å3_per_atom": 12.54, "density_g_per_cm3": 5.48, "formation_energy_eV_per_atom": -2.43, "band_gap_eV": 2.5, "least_direct_gap_eV": 2.61, "magnetic_order": "none"}, "measured": ["Measured at an unlisted temperature: a = 5.681 Å, b = 7.906 Å and c = 5.532 Å (Vegas et al., Acta Crystallographica B, 1986; COD 9015404). The relaxed volume is 0.9% larger. In the measured cell, the relaxed fractional coordinates put every atom within 0.07 Å of its measured place."], "notes_on_the_results": {"notes": ["Relaxed CaSnO₃: space group Pnma, 20 atoms in the primitive cell, 12.54 Å³ per atom, 5.48 g/cm³", "Neighbours: Ca has 8 O at 2.31 to 2.82 Å [1 more O at 3.33 Å]. Sn has 6 O (4 at 2.08 and 2 at 2.09 Å) [SnO₆ octahedron]. O1 has 2 Sn at 2.09 Å (144° apart) and 2 Ca at 2.31 and 2.39 Å. O2 has 2 Sn at 2.08 Å (146° apart) and 3 Ca (1 at 2.34, 1 at 2.62 and 1 at 2.82 Å). The shortest Ca–Sn distance is 3.22 Å, Ca–Ca 3.86 Å and Sn–Sn 3.96 Å.", "Formation energy: −2.430 eV per atom, from fcc Ca (space group Fm-3m), grey Sn (space group Fd-3m) and O₂ molecules.", "Magnetism: no moments survive from a start with parallel spins.", "Band gap (rev-vdW-DF2): 2.50 eV, indirect, from the zone-boundary point k = (0.5, 0, 0.5) to Γ. The least direct gap is 2.61 eV, at Γ. Here k is in the reciprocal axes of the conventional cell."]}, "run_times": {"this_calculation": ["VASP, rev-vdW-DF2 single point, 2 runs (20 atoms): 82 s (24 k-points, spin-polarised, light settings) and 2.0 min (90 k-points) on 32 vCPUs.", "The learned potential PET-OMat, finite-difference Hessian to precondition DFT's relaxation (20 atoms): 10 s on 4 vCPUs (Intel Xeon).", "VASP, rev-vdW-DF2 relaxation (20 atoms, 24 k-points, 3 steps): 2.2 min on 32 vCPUs (AMD EPYC).", "VASP, rev-vdW-DF2 single point with band energies (20 atoms, 36 k-points, bands at 79 k-points): 4.0 min on 32 vCPUs (Intel Xeon).", "Together these used 5.1 vCPU-hours."]}}